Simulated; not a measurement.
{"title": "The resistivity that dilute N adds to Al6Re", "method": "Plane-wave PAW DFT in our DFT code, at 570 eV with a Fermi–Dirac smearing of 0.1 eV. In a small cell of 56 sites, r²SCAN relaxed each defect from one or more shaken starts with no symmetry, and the lowest end was searched for lower electronic and magnetic states in each functional but LAK, which is run without spin, and only where r²SCAN finds no moment. A moment that gains under 0.01 eV is dropped. That form, and up to two within 0.2 eV of it, were then relaxed with their symmetry held in a large cell of 224 sites at the crystal's own lattice, which chose between them. The resistivity is that of a lone defect in the infinite metal, to all orders in the large cell's self-consistent potential (on 3×3×3 k-points), and is averaged over its equivalent sites and orientations. One at.% is one defect for each 100 of the crystal's atoms. At the Al site 8e, the Al site 8f and the Al site 8g, a separate search in that small cell began with the guest in holes beside the empty site, or in the place of an unlike neighbour that had moved onto it. A few of its lowest new ends were further starts, and were ranked in the large cell too. One is taken if it's lower by about 0.02 eV or more. At the Al site 8f, a lower form of another sort, with the guest well off that site or a host atom off its own, is given separately, as a pair. Its gain is from the final runs, while the energies of the next lowest ends are the relaxations', so the two can differ. PBEsol, RPBE and LAK take the same structure, scaled to their own volume of the crystal. It's the cold, dilute limit, with no phonons, clusters or Kondo effect, and with no spin–orbit coupling unless that is named.", "our tests": "In our r²SCAN tests on about ten symmetric defects in six good metals, a denser mesh or a smearing of 0.04 eV changed the resistivity by at most 2%, and a cell of half the size by at most 4% (or 5% for one very weak scatterer). On 28 impurities' places, about twice as many fresh starts of the same kinds found nothing lower by more than about 0.01 eV, but other kinds of start often did. The functionals' spread is no bound on the error. Every guest between the sites also had a separate search, which began with it in a host atom's place. That found a lower form for about one in twelve, all in compounds, and their records give that form or tell of it. About half of all the guests between the sites also had a wider search in VASP, which led to a form lower than ours for about 4% of them, so some of the rest probably have one too. Where H, B, C, N, O, F, P, S, Cl or Ar stands for a host atom, it was also searched from farther off that site. That found a lower form or pair at about one site in five, as their records say. Other guests had that search only in a few roomy hosts. About 600 of the searched sites also had a wider search in VASP, which led to a still lower form or pair at about 4% of them, so some of the rest probably have one too.", "lab check": "This method passed its lab check on elemental metals. The main method differed from the measured residual resistivities of 67 solutes and vacancies, in 12 elemental metals, by 30% on average, where our limit for passing is 35%. The 6 vacancies were off by a factor of 1.6 on average (5 too high), and the 12 solutes in cobalt by a factor of 1.6 on average (11 too low). The worst was a magnetic solute, too low by a factor of 4.9 in r²SCAN, but within a quarter in three other functionals. The main method differed from 6 less certain values, among them Ru's only two, by a factor of 2.3 on average. We found no measurement for Rh, Ir or a compound.", "host": {"formula": "Al6Re", "structure": "space group Cmcm", "space group": "Cmcm (63)", "a, b and c in r²SCAN, Å": [7.588, 6.575, 8.999]}, "defects": [{"defect": "N between the sites", "the added resistivity in the dilute limit, in µΩ·cm per at.%, as a mean over directions": {"r²SCAN": 45.3, "PBEsol": 44.9, "RPBE": 46.1, "LAK": 45.9}, "the methods' range, as % of their mean": 3, "that resistivity along each axis, in r²SCAN": {"a": 67.1, "b": 35.3, "c": 33.4}, "that resistivity from the small cell, in r²SCAN": {"relaxed": 44.5, "relaxed, with spin–orbit coupling": 46.8}, "the relaxed defect, in r²SCAN": {"nearest atoms' distances from it, Å (and those of their sites in the perfect crystal)": ["1 Al at 1.80 (1.58)", "1 Al at 1.81 (1.66)", "1 Al at 1.82 (1.63)", "1 Al at 1.95 (2.22)"], "largest move of a host atom, Å": 0.28, "swelling of the crystal at a fixed number of sites, Å³, from the stress": 9.8}, "search": {"starts": 8, "of which ended in this form": 2, "next lowest ends, in r²SCAN": [{"eV higher, in the small cell": 0.91, "nearest atoms": {"Al": 4}, "shortest distance, Å": 1.84}, {"eV higher, in the small cell": 0.98, "nearest atoms": {"Al": 4}, "shortest distance, Å": 1.86}, {"eV higher, in the small cell": 1.17, "nearest atoms": {"Al": 5}, "shortest distance, Å": 1.9}]}, "doubts": ["Some of these results are doubtful; see the notes after them."], "notes_on_the_results": {"doubts": ["Defects add very much in this crystal, as they do in semimetals. The value is only the slope at vanishing concentration, with the pure, cold crystal's Fermi level. A whole at.% would shift and blur the bands, and may add far less, as it may at room temperature."]}}, {"defect": "N in a hole 3.0 Å from a vacancy on the Al site 8e", "the added resistivity in the dilute limit, in µΩ·cm per at.%, as a mean over directions": {"r²SCAN": 95.4, "PBEsol": 93.3, "RPBE": 94.2, "LAK": 95.6}, "the methods' range, as % of their mean": 2, "that resistivity along each axis, in r²SCAN": {"a": 145.0, "b": 75.1, "c": 66.4}, "that resistivity from the small cell, in r²SCAN": {"relaxed": 106.0, "with the host's atoms left on their sites": 110.0, "relaxed, with spin–orbit coupling": 109.0}, "the relaxed defect, in r²SCAN": {"nearest atoms' distances from it, Å (and those of their sites in the perfect crystal)": ["1 Al at 1.80 (1.58)", "1 Al at 1.81 (1.67)", "1 Al at 1.83 (1.67)", "1 Al at 1.93 (2.17)"], "largest move of a host atom, Å": 0.31, "distance from the site's middle, Å": 2.96, "swelling of the crystal at a fixed number of sites, Å³, from the stress": 8.2}, "search": {"starts": 7, "of which ended in this form": 1, "next lowest ends, in r²SCAN": [{"eV higher, in the large cell": 0.05, "nearest atoms": {"Al": 4}, "shortest distance, Å": 1.82}, {"eV higher, in the small cell": 0.64, "nearest atoms": {"Al": 4, "Re": 1}, "shortest distance, Å": 1.88}, {"eV higher, in the small cell": 0.94, "nearest atoms": {"Al": 3, "Re": 1}, "shortest distance, Å": 1.84}]}, "doubts": ["Some of these results are doubtful; see the notes after them."], "notes_on_the_results": {"doubts": ["Defects add very much in this crystal, as they do in semimetals. The value is only the slope at vanishing concentration, with the pure, cold crystal's Fermi level. A whole at.% would shift and blur the bands, and may add far less, as it may at room temperature."]}}, {"defect": "N in a hole 2.3 Å from a vacancy on the Al site 8f", "the added resistivity in the dilute limit, in µΩ·cm per at.%, as a mean over directions": {"r²SCAN": 90.7, "PBEsol": 91.6, "RPBE": 93.6, "LAK": 92.3}, "the methods' range, as % of their mean": 3, "that resistivity along each axis, in r²SCAN": {"a": 140.0, "b": 65.9, "c": 66.6}, "that resistivity from the small cell, in r²SCAN": {"relaxed": 100.0, "with the host's atoms left on their sites": 122.0, "relaxed, with spin–orbit coupling": 105.0}, "the relaxed defect, in r²SCAN": {"nearest atoms' distances from it, Å (and those of their sites in the perfect crystal)": ["1 Al at 1.81 (1.68)", "1 Al at 1.82 (1.69)", "1 Al at 1.88 (1.98)", "1 Al at 1.96 (2.30)"], "largest move of a host atom, Å": 0.34, "distance from the site's middle, Å": 2.29, "swelling of the crystal at a fixed number of sites, Å³, from the stress": 5.6}, "search": {"starts": 7, "of which ended in this form": 1, "next lowest ends, in r²SCAN": [{"eV higher, in the large cell": 0.58, "nearest atoms": {"Al": 3, "Re": 1}, "shortest distance, Å": 1.85}, {"eV higher, in the large cell": 0.63, "nearest atoms": {"Al": 4}, "shortest distance, Å": 1.85}, {"eV higher, in the small cell": 1.02, "nearest atoms": {"Al": 4, "Re": 1}, "shortest distance, Å": 1.91}]}, "doubts": ["Some of these results are doubtful; see the notes after them."], "notes_on_the_results": {"doubts": ["Defects add very much in this crystal, as they do in semimetals. The value is only the slope at vanishing concentration, with the pure, cold crystal's Fermi level. A whole at.% would shift and blur the bands, and may add far less, as it may at room temperature.", "In r²SCAN it's only metastable, since the same atoms are 0.39 eV lower as a pair: N in another hole 3.0 Å from a vacancy on the Al site 8f."]}}, {"defect": "N in a hole 3.1 Å from a vacancy on the Al site 8g", "the added resistivity in the dilute limit, in µΩ·cm per at.%, as a mean over directions": {"r²SCAN": 90.7, "PBEsol": 88.0, "RPBE": 89.1, "LAK": 91.6}, "the methods' range, as % of their mean": 4, "that resistivity along each axis, in r²SCAN": {"a": 140.0, "b": 72.0, "c": 60.3}, "that resistivity from the small cell, in r²SCAN": {"relaxed": 107.0, "with the host's atoms left on their sites": 116.0, "relaxed, with spin–orbit coupling": 109.0}, "the relaxed defect, in r²SCAN": {"nearest atoms' distances from it, Å (and those of their sites in the perfect crystal)": ["1 Al at 1.80 (1.56)", "1 Al at 1.81 (1.65)", "1 Al at 1.82 (1.64)", "1 Al at 1.94 (2.24)"], "largest move of a host atom, Å": 0.31, "distance from the site's middle, Å": 3.09, "swelling of the crystal at a fixed number of sites, Å³, from the stress": 9.8}, "search": {"starts": 11, "of which ended in this form": 1, "next lowest ends, in r²SCAN": [{"eV higher, in the large cell": 0.46, "nearest atoms": {"Al": 3, "Re": 1}, "shortest distance, Å": 1.85}, {"eV higher, in the small cell": 0.9, "nearest atoms": {"Al": 3}, "shortest distance, Å": 1.81}, {"eV higher, in the small cell": 0.92, "nearest atoms": {"Al": 3, "Re": 1}, "shortest distance, Å": 1.85}]}, "doubts": ["Some of these results are doubtful; see the notes after them."], "notes_on_the_results": {"doubts": ["Defects add very much in this crystal, as they do in semimetals. The value is only the slope at vanishing concentration, with the pure, cold crystal's Fermi level. A whole at.% would shift and blur the bands, and may add far less, as it may at room temperature.", "The small cell's value is 18% higher, so the large one's may not have converged."]}}, {"defect": "N bound to a vacancy on the Re site", "the added resistivity in the dilute limit, in µΩ·cm per at.%, as a mean over directions": {"r²SCAN": 145.0, "PBEsol": 146.0, "RPBE": 151.0, "LAK": 148.0}, "the methods' range, as % of their mean": 4, "that resistivity along each axis, in r²SCAN": {"a": 235.0, "b": 99.8, "c": 101.0}, "that resistivity from the small cell, in r²SCAN": {"relaxed": 143.0, "with the host's atoms left on their sites": 127.0, "relaxed, with spin–orbit coupling": 149.0}, "the relaxed defect, in r²SCAN": {"nearest atoms' distances from it, Å (and those of their sites in the perfect crystal)": ["2 Al at 1.84 (1.73)", "1 Al at 1.86 (1.71)", "1 Al at 1.95 (2.19)"], "largest move of a host atom, Å": 0.25, "distance from the site's middle, Å": 2.39, "swelling of the crystal at a fixed number of sites, Å³, from the stress": 2.2}, "search": {"starts": 11, "of which ended in this form": 3, "next lowest ends, in r²SCAN": [{"eV higher, in the large cell": 0.03, "nearest atoms": {"Al": 5}, "shortest distance, Å": 1.98}, {"eV higher, in the small cell": 0.62, "nearest atoms": {"Al": 5}, "shortest distance, Å": 1.88}, {"eV higher, in the small cell": 0.64, "nearest atoms": {"Al": 4}, "shortest distance, Å": 1.86}]}, "doubts": ["Some of these results are doubtful; see the notes after them."], "notes_on_the_results": {"doubts": ["Defects add very much in this crystal, as they do in semimetals. The value is only the slope at vanishing concentration, with the pure, cold crystal's Fermi level. A whole at.% would shift and blur the bands, and may add far less, as it may at room temperature.", "Another form lies within 0.04 eV, and may be the real one."]}}], "lower pairs": [{"defect": "N in another hole 3.0 Å from a vacancy on the Al site 8f", "the added resistivity in the dilute limit, in µΩ·cm per at.%, as a mean over directions": {"r²SCAN": 100.0, "PBEsol": 97.8, "RPBE": 98.6, "LAK": 99.3}, "the methods' range, as % of their mean": 2, "its energy less that of N in a hole 2.3 Å from a vacancy on the Al site 8f, which has the same atoms, eV": {"r²SCAN": -0.39, "PBEsol": -0.37, "RPBE": -0.35}, "that resistivity along each axis, in r²SCAN": {"a": 148.0, "b": 78.1, "c": 74.8}, "that resistivity from the small cell, in r²SCAN": {"relaxed": 111.0, "with the host's atoms left on their sites": 127.0, "relaxed, with spin–orbit coupling": 113.0}, "the relaxed defect, in r²SCAN": {"nearest atoms' distances from it, Å (and those of their sites in the perfect crystal)": ["2 Al at 1.84 (1.74)", "1 Al at 1.86 (1.96)", "1 Al at 1.88 (1.64)"], "largest move of a host atom, Å": 0.31, "distance from the site's middle, Å": 2.99, "swelling of the crystal at a fixed number of sites, Å³, from the stress": 5.2}, "search": {"starts": 8, "of which ended in this form": 1, "next lowest ends, in r²SCAN": [{"eV higher, in the large cell": 0.14, "nearest atoms": {"Al": 4}, "shortest distance, Å": 1.8}]}, "doubts": ["Some of these results are doubtful; see the notes after them."], "notes_on_the_results": {"doubts": ["Defects add very much in this crystal, as they do in semimetals. The value is only the slope at vanishing concentration, with the pure, cold crystal's Fermi level. A whole at.% would shift and blur the bands, and may add far less, as it may at room temperature."]}}], "where it sits": {"about": "Each place's energy over the lowest one's, in eV, with any host atom that it replaces returned to the crystal. Vibrations are left out, and this doesn't say how much dissolves. The energies depend on the host's chemical potentials, and are given at the two outer bounds, where one of its own point defects costs nothing. A compound that forms a second phase first can stop an eV or more short of either. A functional is left out if those defects lack it, or if in it they would form by themselves. A place that is lowest at both bounds is lowest at any composition, and otherwise these don't settle it.", "at the bound that is rich in Al": {"between the sites": {"r²SCAN": 0.06, "PBEsol": 0.12, "RPBE": 0.16}, "in a hole 3.0 Å from a vacancy on the Al site 8e": {"r²SCAN": 2.35, "PBEsol": 2.36, "RPBE": 2.19}, "in a hole 2.3 Å from a vacancy on the Al site 8f": {"r²SCAN": 1.83, "PBEsol": 1.84, "RPBE": 1.71}, "in a hole 3.1 Å from a vacancy on the Al site 8g": {"r²SCAN": 2.37, "PBEsol": 2.45, "RPBE": 2.24}, "bound to a vacancy on the Re site": {"r²SCAN": 0.0, "PBEsol": 0.0, "RPBE": 0.0}, "in another hole 3.0 Å from a vacancy on the Al site 8f": {"r²SCAN": 1.44, "PBEsol": 1.47, "RPBE": 1.35}}, "at the bound that is rich in Re": {"between the sites": {"r²SCAN": 0.0, "PBEsol": 0.0, "RPBE": 0.0}, "in a hole 3.0 Å from a vacancy on the Al site 8e": {"r²SCAN": 1.84, "PBEsol": 1.81, "RPBE": 1.62}, "in a hole 2.3 Å from a vacancy on the Al site 8f": {"r²SCAN": 1.32, "PBEsol": 1.29, "RPBE": 1.13}, "in a hole 3.1 Å from a vacancy on the Al site 8g": {"r²SCAN": 1.86, "PBEsol": 1.91, "RPBE": 1.66}, "bound to a vacancy on the Re site": {"r²SCAN": 2.62, "PBEsol": 2.48, "RPBE": 2.38}, "in another hole 3.0 Å from a vacancy on the Al site 8f": {"r²SCAN": 0.93, "PBEsol": 0.92, "RPBE": 0.77}}, "halfway between those": {"between the sites": {"r²SCAN": 0.0, "PBEsol": 0.0, "RPBE": 0.0}, "in a hole 3.0 Å from a vacancy on the Al site 8e": {"r²SCAN": 2.07, "PBEsol": 2.03, "RPBE": 1.83}, "in a hole 2.3 Å from a vacancy on the Al site 8f": {"r²SCAN": 1.54, "PBEsol": 1.51, "RPBE": 1.34}, "in a hole 3.1 Å from a vacancy on the Al site 8g": {"r²SCAN": 2.08, "PBEsol": 2.12, "RPBE": 1.87}, "bound to a vacancy on the Re site": {"r²SCAN": 1.28, "PBEsol": 1.18, "RPBE": 1.11}, "in another hole 3.0 Å from a vacancy on the Al site 8f": {"r²SCAN": 1.15, "PBEsol": 1.14, "RPBE": 0.98}}}, "series": ["The resistivity of N between the sites in conductors for wiring (those whose own defects typically add over 60 µΩ·cm per at.%)", "The resistivity of foreign atoms between the sites of Al6Re", "The resistivity of N in place of an atom in conductors for wiring (those whose own defects typically add over 60 µΩ·cm per at.%)", "The resistivity of foreign atoms on the Al site 8e of Al6Re", "The resistivity of foreign atoms on the Al site 8f of Al6Re", "The resistivity of foreign atoms on the Al site 8g of Al6Re", "The resistivity of foreign atoms on the Re site of Al6Re", "The resistivity of N paired with a vacancy or a displaced atom in conductors for wiring (those whose own defects typically add over 60 µΩ·cm per at.%)"], "structures, in r²SCAN": {"crystal": {"primitive vectors, Å": [[3.7939, -3.2875, 0.0], [3.7939, 3.2875, 0.0], [0.0, 0.0, 8.9985]], "atoms, Å": ["Al 2.4623 0 0", "Al 5.1256 0 4.4993", "Al 5.1256 0 0", "Al 2.4623 0 4.4993", "Al 3.7939 -2.4164 5.4038", "Al 3.7939 2.4164 0.9045", "Al 3.7939 -2.4164 8.094", "Al 3.7939 2.4164 3.5947", "Al 5.1655 -1.9208 2.2496", "Al 2.4224 1.9208 6.7489", "Al 2.4224 -1.9208 2.2496", "Al 5.1655 1.9208 6.7489", "Re 3.7939 0.2799 2.2496", "Re 3.7939 -0.2799 6.7489"], "supercell, in primitive vectors": [[-2, 2, -1], [-2, 2, 1], [2, 2, 1]]}, "N between the sites": {"place in the crystal, Å": [0.954, 0.319, 0.341], "nearest atoms, from there": ["N 0 0 0", "Al 1.714 -0.43 -0.334", "Al -1.102 0.609 -1.307", "Al -1.191 -1.257 0.572", "Al 0.385 0.966 1.644", "Al 0.365 3.135 -0.383", "Al 0.437 -1.706 -2.768", "Al -2.367 1.056 2.029", "Al 1.483 -2.242 1.967", "Al 1.464 1.609 -2.618", "Re 2.897 -0.04 1.92", "Al -3.483 -0.263 -0.349", "Al -0.975 -1.164 3.241", "Al 2.856 2.117 0.592", "Al 0.379 -3.672 -0.316", "Al -2.289 2.941 -0.34", "Al -2.33 -1.658 -2.514", "Re -0.951 3.24 1.895", "Re 2.845 -0.606 -2.589", "Re -0.952 2.721 -2.618", "Re -0.95 -3.339 1.923", "Al -0.975 0.565 -3.949", "Al 2.856 -2.794 -1.309", "Al 4.258 -0.291 -0.341", "Al -2.291 -3.657 -0.33", "Al 1.496 -0.264 4.129", "Al -3.419 -2.261 1.939"]}, "N in a hole 3.0 Å from a vacancy on the Al site 8e": {"place of the site that lost its atom, Å": [2.462, 0.0, 0.0], "nearest atoms, from there": ["Al 2.463 0.011 -0.009", "Al -2.279 0.825 -0.916", "Al -1.049 1.303 2.079", "Al -0.035 -1.884 1.937", "Re 1.36 0.293 2.32", "Re 1.368 -0.256 -2.373", "Al -1.04 -1.34 -2.223", "Al 1.286 2.343 0.85", "Al -2.529 -0.857 0.931", "Al 1.428 -2.304 -0.966", "N 0.362 -2.918 0.361", "Al -0.013 1.909 -2.295", "Al -1.13 3.364 -0.015", "Al -1.337 -3.403 0.018", "Al 2.698 1.933 -2.249", "Al 2.72 -1.909 2.391", "Al -2.432 -0.847 3.578", "Al -2.458 0.843 -3.585", "Al 1.341 4.15 -0.915", "Re -2.436 2.99 -2.247", "Al 0.005 0.031 4.498", "Al 1.327 2.462 3.547", "Re -2.518 -3.006 2.268", "Al -0.002 -0.031 -4.545", "Al 1.36 -2.431 -3.607", "Al 3.741 1.375 2.213", "Al 1.546 -4.19 0.925", "Al -0.06 -4.677 -2.427", "Al -1.105 -5.206 2.309"]}, "N in a hole 2.3 Å from a vacancy on the Al site 8f": {"place of the site that lost its atom, Å": [3.794, -2.416, 5.404], "nearest atoms, from there": ["N -1.164 -1.887 -0.589", "Al 0.021 -0.111 2.456", "Al 0.196 -1.696 -1.78", "Re -0.015 2.145 1.35", "Al 2.467 -0.842 -0.907", "Al 1.292 2.271 -0.892", "Al -1.319 2.328 -0.885", "Al -1.354 -2.168 1.26", "Al 2.354 0.995 1.288", "Al -2.605 -0.835 -0.877", "Al -2.379 0.987 1.313", "Al 1.405 -2.295 1.372", "Al 1.365 0.459 -3.131", "Al -1.382 0.513 -3.285", "Al -1.271 -3.819 -0.896", "Re -0.001 2.688 -3.15", "Re 3.806 -1.165 1.336", "Re -3.876 -1.143 1.384", "Al -2.462 -0.854 3.579", "Al 2.458 -0.868 3.581", "Al 3.798 1.529 -1.811", "Al -1.32 2.355 3.586", "Al 1.315 2.371 3.579", "Al -3.817 1.577 -1.839", "Al 1.325 -4.234 -0.923", "Re 0.01 -4.489 1.361", "Al 1.362 4.316 1.325", "Al -2.399 -2.778 -3.283", "Al -3.926 -3.316 0.091"]}, "N in a hole 3.1 Å from a vacancy on the Al site 8g": {"place of the site that lost its atom, Å": [5.165, -1.921, 2.25], "nearest atoms, from there": ["Re -1.423 2.256 -0.017", "Al -2.683 -0.042 -0.047", "Al 1.096 -1.307 2.175", "Re 2.566 -1.127 0.005", "Al 1.297 -1.244 -2.18", "Al 2.324 1.073 -1.254", "Al 2.348 1.013 1.345", "Al -1.37 -2.2 1.321", "Al -0.067 1.922 2.215", "Al -0.066 2.025 -2.255", "Al -1.536 -2.279 -1.282", "N -0.408 -1.678 -2.565", "Al 1.064 -3.246 0.041", "Al 1.007 3.292 0.023", "Al -1.572 -0.377 -3.085", "Al -1.372 -0.513 3.162", "Al -2.698 1.874 2.229", "Al -2.712 1.984 -2.255", "Re -1.357 -4.395 0.032", "Al 3.775 -1.382 2.269", "Al 1.048 0.549 4.475", "Al -3.846 -1.356 2.235", "Al 1.062 0.55 -4.526", "Al 3.85 -1.417 -2.256", "Al -3.9 -1.398 -2.234", "Al -1.399 4.329 1.372", "Al -1.394 4.391 -1.299", "Al -0.024 -2.638 -4.203", "Al -0.047 -4.809 -2.197", "Al -2.78 -2.738 -4.593"]}, "N bound to a vacancy on the Re site": {"place in the crystal, Å": [3.794, 0.28, 2.25], "nearest atoms, from there": ["N 1.474 1.236 1.418", "Al -0.163 2.062 1.246", "Al -0.036 2.037 -1.418", "Al -1.382 -2.074 -0.031", "Al 1.395 -2.163 -0.024", "Al 1.351 -0.252 -2.219", "Al -2.404 1.101 0.004", "Al -1.391 -0.229 -2.256", "Al -1.402 -0.307 2.272", "Al 1.376 -0.37 2.318", "Al 2.471 1.161 -0.148", "Al -0.007 -2.564 -2.98", "Al -0.011 -2.674 3.097", "Al 3.744 -1.12 -1.279", "Al -3.757 -1.127 -1.328", "Al -3.764 -1.126 1.316", "Al 3.77 -1.196 1.376", "Al 2.417 2.777 2.154", "Al -2.468 2.962 -2.243", "Re 0.001 -0.538 -4.465", "Al -2.476 3.025 2.237", "Al 2.448 3.066 -2.24", "Re -0.011 -0.566 4.486", "Al -1.386 4.371 -0.039", "Al -0.01 -4.41 1.29", "Al 1.421 4.404 0.079", "Al 0.009 -4.524 -1.458"]}, "N in another hole 3.0 Å from a vacancy on the Al site 8f": {"place of the site that lost its atom, Å": [3.794, -2.416, 5.404], "nearest atoms, from there": ["Al 0 -1.79 -1.522", "Al 0 -0.123 2.401", "Re 0 2.164 1.35", "Al 2.505 -0.973 -0.896", "Al -2.505 -0.973 -0.896", "Al 2.349 0.996 1.259", "Al -2.349 0.996 1.259", "Al 1.301 2.397 -0.888", "Al -1.301 2.397 -0.888", "Al -1.351 -2.222 1.22", "Al 1.351 -2.222 1.22", "N 0 -0.556 -2.936", "Al 1.432 0.584 -3.142", "Al -1.432 0.584 -3.142", "Re 3.805 -1.166 1.341", "Re -3.805 -1.166 1.341", "Re 0 2.774 -3.156", "Al 2.447 -0.875 3.57", "Al -2.447 -0.875 3.57", "Al 3.798 1.536 -1.785", "Al -3.798 1.536 -1.785", "Al 1.331 -4.178 -0.926", "Al -1.331 -4.178 -0.926", "Al -1.319 2.365 3.578", "Al 1.319 2.365 3.578", "Re 0 -4.458 1.327", "Al 0 -1.733 -4.374", "Al 2.415 -2.802 -3.154", "Al -2.415 -2.802 -3.154", "Re 0 -3.948 -3.156"]}}, "run_times": ["r²SCAN relaxation of the perfect crystal in our DFT code (14 atoms): 39 s on 8 vCPUs (Intel Xeon).", "r²SCAN relaxations from several starts, without symmetry, in our DFT code, 10 runs (56 to 57 atoms): 168 to 1,794 s each on 16 vCPUs (AMD EPYC, Intel Xeon, Intel Xeon 6975P-C, Intel Xeon Platinum 8488C).", "r²SCAN search for lower electronic states in our DFT code, 6 runs (56 to 57 atoms): 215 to 896 s each on 16 vCPUs (AMD EPYC, AMD EPYC 9755, Intel Xeon).", "PBEsol stresses of the perfect crystal, for its volume, in our DFT code (14 atoms): 70 s on 8 vCPUs (AMD EPYC).", "PBEsol search for lower electronic states in our DFT code, 6 runs (56 to 57 atoms): 106 to 243 s each on 16 vCPUs (AMD EPYC, AMD EPYC 9755, Intel Xeon).", "RPBE stresses of the perfect crystal, for its volume, in our DFT code (14 atoms): 71 s on 8 vCPUs (AMD EPYC).", "RPBE search for lower electronic states in our DFT code, 6 runs (56 to 57 atoms): 103 to 228 s each on 16 vCPUs (AMD EPYC, Intel Xeon, Intel Xeon 6975P-C).", "r²SCAN relaxation in our DFT code, 12 runs (224 to 225 atoms): 346 to 998 s each on 16 vCPUs (AMD EPYC, Intel Xeon, Intel Xeon 6975P-C).", "r²SCAN residual resistivity in our DFT code, 17 runs (56 to 225 atoms): 139 to 1,017 s each on 16 vCPUs (AMD EPYC, Intel Xeon).", "PBEsol residual resistivity in our DFT code, in which at least one calculation stopped for want of memory, 5 runs: 244 to 729 s each on 16 vCPUs (AMD EPYC, AMD EPYC 9755, AMD EPYC 9R45).", "PBEsol residual resistivity in our DFT code, 5 runs (224 to 225 atoms): 24 to 45 s each on one H100.", "RPBE residual resistivity in our DFT code, 2 runs (224 to 225 atoms): 527 to 643 s each on 16 vCPUs (Intel Xeon, Intel Xeon 6975P-C).", "LAK stresses of the perfect crystal, for its volume, in our DFT code (14 atoms): 175 s on 8 vCPUs (Intel Xeon).", "LAK residual resistivity in our DFT code, in which at least one calculation stopped for want of memory, 5 runs: 224 to 577 s each on 16 vCPUs (AMD EPYC, AMD EPYC 9755, Intel Xeon).", "LAK residual resistivity in our DFT code, 5 runs (224 to 225 atoms): 34 to 46 s each on one H100.", "r²SCAN+SOC residual resistivity in our DFT code, 6 runs (56 to 57 atoms): 707 to 1,328 s each on 16 vCPUs (AMD EPYC, AMD EPYC 9R45, Intel Xeon, Intel Xeon 6975P-C).", "r²SCAN single point on the perfect supercell in our DFT code, 2 runs (56 to 224 atoms): 18 to 35 s each on 16 vCPUs (AMD EPYC).", "PBEsol single point on the perfect supercell in our DFT code (224 atoms): 33 s on 16 vCPUs (AMD EPYC).", "RPBE single point on the perfect supercell in our DFT code (224 atoms): 41 s on 16 vCPUs (AMD EPYC).", "r²SCAN stresses of the perfect crystal, for its volume, in our DFT code (14 atoms): 123 s on 8 vCPUs (Intel Xeon).", "RPBE residual resistivity in our DFT code, in which at least one calculation stopped for want of memory, 4 runs: 261 to 345 s each on 16 vCPUs (AMD EPYC, Intel Xeon).", "RPBE residual resistivity in our DFT code, 4 runs (224 atoms): 27 to 31 s each on one H100.", "PBEsol residual resistivity in our DFT code (224 atoms): 478 s on 16 vCPUs (Intel Xeon).", "LAK residual resistivity in our DFT code (224 atoms): 695 s on 16 vCPUs (Intel Xeon)."]}